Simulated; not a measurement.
{"formula": "V2N", "space_group": "P-31m", "property": "surface energy and work function", "of": {"face": "(1 1 -2 1)", "termination": "half a plane of N, with 3 V at 0.90 Å beneath it as cut"}, "method": {"name": "r²SCAN on a slab", "program": "dft", "known_error": "In our r²SCAN tests, work functions were 0.2 eV too low on average and up to 0.7 (37 faces of 16 crystals), and five elements' mean surface energies within 21% of measurement; compounds' are untested."}, "notes": ["The surface stress is rough: in our test on one face of a metal, it went from 0.8 to 1.9 N/m with the mesh and the thickness.", "The cut leaves half of one plane on each side, and a face that ends in a whole plane can have very different values.", "The cut breaks 48.5 V–V (2.73 to 2.85 Å) and 16.2 V–N (1.98 Å) bonds per nm², for the two new faces together.", "The slab is bare and stoichiometric. A learned potential (PET-OMat) chose its cut and starting positions, from which r²SCAN relaxed it. A reconstruction may have been missed, and no other thickness was tried."], "values": {"surface_energy_J_per_m2": 2.44, "work_function_eV": 4.33, "tensile_surface_stress_averaged_over_directions_N_per_m": 1.2, "outer_atoms_move_out_from_slab_middle_A": {"N": -0.18}}, "structure": {"cell": {"a": 4.874, "c": 4.519}, "sites": [["V", "6k", 0.3371, 0, 0.2455], ["N", "1a", 0, 0, 0], ["N", "2d", "1/3", "2/3", 0.5]], "relaxed_in": "r²SCAN", "starting_structure": "a calculated one from the Materials Project", "slab": {"atoms": 90, "thickness_A": 10.7, "surface_cell": {"a": 6.65, "b": 13.29, "gamma": 101.1}}}, "ground_state": {"method": "r²SCAN", "program": "dft", "energy_above_hull_meV_per_atom": 0, "magnetic_order": "none"}, "notes_on_the_results": {"notes": ["Another cut of this face gives 2.47 J/m², as the mean of its two sides."]}, "run_times": {"this_property": ["The learned potential PET-OMat, first guess at the structure, which DFT may not use (9 atoms): 8 s on 4 vCPUs (Intel Xeon).", "The learned potential PET-OMat, screening and relaxations of candidate slabs, 3 runs (at most 112 atoms): from 68 s (1 face) to 4.1 min (12 faces) on 16 vCPUs (AMD EPYC), summing to 6.5 min.", "r²SCAN relaxation in a fixed cell, 4 runs (cell with vacuum): from 20 s to 85 s (both of those: 27 atoms, 64 k-points, 5 steps) on 16 vCPUs, summing to 3.1 min.", "r²SCAN relaxation in a fixed cell, 2 runs (cell with vacuum): 6 s (54 atoms, 32 k-points, 7 steps) and 7 s (90 atoms, 18 k-points, 6 steps) on one H100 GPU.", "r²SCAN single point, 3 runs: from 25 s (9 atoms, 2,160 k-points) to 3.2 min (45 atoms, 81 k-points, cell with vacuum) on 4 vCPUs, summing to 5.3 min.", "r²SCAN single point, 6 runs: from 29 s (27 atoms, 144 k-points, cell with vacuum) to 5.0 min (90 atoms, 45 k-points, cell with vacuum) on 16 vCPUs, summing to 9.6 min.", "r²SCAN single point (9 atoms, 2,511 k-points): 60 s on 4 vCPUs (Intel Xeon Platinum 8488C).", "r²SCAN single point (18 atoms, 1,395 k-points): 98 s on 16 vCPUs (AMD EPYC).", "Together these used 6.0 vCPU-hours and 13 s of an H100.", "These runs were for 6 cuts of its faces together."]}}